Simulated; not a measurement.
{"material": "amorphous Hf₄₃Al₃₁Y₁₅La₁₁ oxynitride with 24% N", "family": "amorphous high-κ oxides", "design": {"base": "Hf", "second": "Y", "second_percent": 15, "third": "Al", "third_percent": 31, "fourth": "La", "fourth_percent": 11, "nitrogen": 24}, "nominal_atomic_percent": {"Al": 12.25, "Hf": 16.99, "La": 4.35, "N": 14.52, "O": 45.98, "Y": 5.93}, "method": "One cell of this glass, which learned potentials quenched from the melt and DFT then relaxed. One cell's values scatter about the glass's. Springs kept the hot anions from pairing. So fast a quench leaves more disorder than a real glass has, and the composition may really crystallise or unmix. VASP then calculated the cells in r²SCAN+rVV10 at one k-point, without spin. A cell counts as relaxed if no force is over 0.15 eV/Å. A learned potential proposes how the ions follow a strain or a field, and directions in which it slides are pinned. That can leave one cell's modulus a fifth too high. The moduli are Voigt's averages, an upper bound. Neighbours are counted within 1.32 times the cation's usual distance to its three nearest anions, and their means are over the cations. The mean bond length averages each kind of bond's median. The formation energy is from the elements' crystals and molecules, whose runs had their own cutoff and k-meshes, with no correction. The electrons' responses are plain r²SCAN's. The spectrum is of independent electrons on a finer mesh, with the empty bands raised by HSE06's shift. Tauc's line is fitted where α is 30,000 to 200,000 per cm, and no gap is given where it ends well below the cells' lowest transitions. The index is at 633 nm, from ε∞ in a finite field, with that spectrum's dispersion.", "check_against_measurements": {"summary": "Against measurements on dense films and bulk glasses of oxides and oxynitrides, this method's mean error, and its root-mean-square error in a change, were: density 1% low and 5% (45 cases); Young's modulus 18% low and 21% (29 cases); index 1% high and 3% (34 cases); dielectric constant κ 3% low and 37% (76 cases); Tauc gap 13% low and 23% (31 cases, and 1 with no value). Over amorphous materials of all sorts, they were 1% high and 2% for 50 bond lengths, and 1% high and 13% for 53 coordination numbers. No formation energy or thermal conductivity was compared.", "properties": {"density": {"bar": "met", "least_change_taken_as_resolved": "12%"}, "Young's modulus": {"bar": "missed, with an error in a change of 21% (23% among films), against a bar of 11% and 64% for predicting no change", "least_change_taken_as_resolved": "26%"}, "refractive index": {"bar": "missed, with an error in a change of 4.1% among films, against a bar of 3.5% and 19% for predicting no change", "least_change_taken_as_resolved": "7%"}, "dielectric constant κ": {"bar": "missed, with an error in a change of 37% (45% among films), against a bar of 15% and 90% for predicting no change", "least_change_taken_as_resolved": "57%"}, "Tauc gap": {"bar": "missed, with an error in a change of 23%, against a bar of 9% and 39% for predicting no change", "least_change_taken_as_resolved": "26%"}, "mean bond length": {"bar": "missed, with an error in a change of 2.7% among films, against a bar of 2% and 22% for predicting no change", "least_change_taken_as_resolved": "4%"}, "mean coordination number": {"bar": "missed, with an error in a change of 13% (15% among films), against a bar of 10% and 69% for predicting no change", "least_change_taken_as_resolved": "17%"}}}, "atoms_in_the_cell": {"Al": 12, "Hf": 17, "La": 4, "N": 14, "O": 46, "Y": 6}, "density_g_per_cm3": 6.841, "youngs_modulus_gpa": 132.238, "mean_coordination": 5.513, "mean_bond_length_angstrom": 2.128, "formation_energy_ev_per_atom": -3.087, "static_dielectric_constant": 17.286, "refractive_index": 2.104, "tauc_gap_ev": 3.824, "bulk_modulus_gpa": 116.972, "shear_modulus_gpa": 50.412, "electronic_dielectric_constant": 4.251, "hse06_gap_between_levels_at_gamma_ev": 4.07, "failures": [], "structure_from_the_learned_potential": {"cubic_cell_side_angstrom": 10.939, "positions_angstrom": {"Al": [[7.839, 6.968, 9.0], [10.815, 10.628, 9.517], [0.584, 7.02, 6.207], [5.778, 1.029, 3.073], [4.065, 9.502, 2.008], [6.115, 0.845, 5.93], [9.722, 5.024, 2.175], [2.225, 4.367, 5.972], [4.457, 9.463, 10.411], [2.206, 0.658, 8.835], [7.634, 2.762, 1.196], [4.023, 9.859, 4.775]], "Hf": [[6.44, 7.566, 5.114], [10.334, 5.278, 8.957], [9.997, 7.889, 0.36], [5.69, 9.653, 7.87], [5.475, 4.591, 10.502], [7.79, 2.747, 4.36], [6.587, 7.295, 1.234], [5.148, 4.369, 6.418], [3.071, 1.415, 5.45], [4.596, 6.66, 8.53], [8.962, 9.945, 7.48], [8.64, 5.138, 5.986], [4.889, 1.298, 10.872], [8.785, 10.664, 4.451], [0.175, 2.796, 3.452], [0.935, 9.937, 6.022], [1.619, 8.288, 8.743]], "La": [[2.735, 3.779, 8.945], [0.936, 10.238, 2.262], [4.538, 4.079, 2.84], [7.516, 2.48, 8.378]], "N": [[5.595, 4.434, 8.439], [7.958, 8.954, 5.377], [3.89, 8.557, 8.953], [10.077, 0.083, 5.972], [9.26, 6.553, 10.064], [4.613, 10.808, 6.263], [5.745, 10.624, 9.725], [2.29, 10.637, 4.598], [10.858, 9.329, 8.045], [6.662, 2.902, 2.736], [10.352, 6.73, 1.992], [7.041, 0.778, 4.396], [6.741, 5.456, 5.403], [9.152, 0.457, 8.925]], "O": [[0.582, 6.57, 7.969], [8.395, 5.628, 7.885], [3.792, 4.911, 4.912], [0.355, 4.153, 1.992], [2.009, 8.248, 6.698], [9.339, 4.4, 3.85], [3.669, 10.628, 0.665], [9.607, 3.344, 9.021], [0.728, 1.477, 9.451], [9.724, 9.723, 2.983], [2.637, 8.666, 2.499], [7.121, 7.364, 3.143], [5.745, 7.654, 7.125], [9.814, 6.662, 5.758], [3.479, 3.066, 6.668], [4.525, 8.151, 4.706], [7.073, 0.206, 7.26], [7.657, 8.695, 8.517], [0.995, 3.877, 7.336], [6.249, 2.639, 6.103], [1.35, 5.739, 5.28], [8.812, 4.092, 1.02], [8.019, 8.546, 0.665], [3.429, 5.582, 7.332], [5.0, 8.463, 0.912], [0.73, 1.58, 2.023], [1.772, 0.74, 7.113], [3.041, 5.804, 2.398], [3.596, 1.539, 9.281], [8.797, 1.508, 0.782], [8.907, 3.145, 6.307], [4.164, 3.223, 0.439], [6.582, 2.762, 10.606], [10.319, 9.96, 0.157], [1.59, 2.854, 4.865], [0.509, 8.32, 4.76], [0.797, 4.511, 10.254], [4.344, 1.87, 3.922], [6.028, 5.385, 1.331], [1.02, 7.596, 10.6], [9.458, 1.738, 3.78], [1.732, 10.148, 9.657], [3.687, 5.673, 10.187], [6.319, 6.648, 9.938], [6.18, 0.657, 1.361], [4.897, 10.322, 3.275]], "Y": [[10.541, 2.664, 0.144], [2.711, 7.003, 4.116], [7.961, 10.655, 10.872], [10.676, 2.057, 7.365], [9.49, 7.715, 3.836], [1.612, 5.872, 0.876]]}}, "structure_relaxed_by_dft": {"cubic_cell_side_angstrom": 10.93, "positions_angstrom": {"Al": [[7.84, 6.952, 8.998], [10.82, 10.629, 9.494], [0.578, 7.023, 6.205], [5.773, 1.037, 3.068], [4.072, 9.49, 2.01], [6.107, 0.832, 5.94], [9.726, 5.027, 2.175], [2.227, 4.383, 5.994], [4.45, 9.453, 10.406], [2.226, 0.651, 8.817], [7.625, 2.768, 1.191], [4.017, 9.848, 4.77]], "Hf": [[6.428, 7.55, 5.101], [10.331, 5.26, 8.948], [10.003, 7.894, 0.357], [5.679, 9.629, 7.859], [5.471, 4.587, 10.508], [7.755, 2.766, 4.371], [6.595, 7.285, 1.213], [5.143, 4.352, 6.415], [3.053, 1.424, 5.436], [4.597, 6.625, 8.511], [8.952, 9.932, 7.456], [8.646, 5.124, 5.984], [4.879, 1.289, 10.867], [8.769, 10.67, 4.425], [0.152, 2.818, 3.465], [0.938, 9.929, 6.018], [1.629, 8.275, 8.73]], "La": [[2.723, 3.764, 8.963], [0.945, 10.238, 2.249], [4.517, 4.08, 2.838], [7.526, 2.45, 8.389]], "N": [[5.578, 4.463, 8.433], [7.937, 8.952, 5.365], [3.907, 8.542, 8.941], [10.07, 0.084, 5.953], [9.262, 6.549, 10.064], [4.605, 10.785, 6.266], [5.739, 10.619, 9.712], [2.285, 10.626, 4.578], [10.862, 9.332, 8.028], [6.645, 2.897, 2.727], [10.348, 6.737, 1.984], [7.025, 0.792, 4.399], [6.752, 5.414, 5.373], [9.159, 0.47, 8.906]], "O": [[0.566, 6.58, 7.962], [8.402, 5.628, 7.881], [3.781, 4.907, 4.916], [0.369, 4.163, 1.997], [2.019, 8.236, 6.685], [9.346, 4.398, 3.855], [3.66, 10.622, 0.672], [9.598, 3.329, 9.021], [0.753, 1.482, 9.438], [9.707, 9.714, 2.96], [2.638, 8.649, 2.487], [7.106, 7.353, 3.133], [5.739, 7.622, 7.109], [9.806, 6.66, 5.753], [3.465, 3.058, 6.674], [4.517, 8.138, 4.691], [7.072, 0.197, 7.261], [7.651, 8.676, 8.505], [0.972, 3.901, 7.35], [6.234, 2.626, 6.117], [1.337, 5.735, 5.283], [8.815, 4.086, 1.028], [8.026, 8.539, 0.653], [3.394, 5.561, 7.329], [5.016, 8.464, 0.913], [0.728, 1.586, 2.045], [1.78, 0.73, 7.1], [3.042, 5.799, 2.406], [3.61, 1.542, 9.265], [8.78, 1.509, 0.774], [8.901, 3.139, 6.307], [4.14, 3.213, 0.432], [6.569, 2.77, 10.597], [10.33, 9.97, 0.143], [1.561, 2.852, 4.885], [0.499, 8.315, 4.759], [0.791, 4.506, 10.253], [4.324, 1.873, 3.911], [6.019, 5.38, 1.338], [1.032, 7.592, 10.586], [9.432, 1.75, 3.791], [1.745, 10.133, 9.628], [3.669, 5.661, 10.182], [6.317, 6.631, 9.934], [6.177, 0.652, 1.361], [4.891, 10.323, 3.277]], "Y": [[10.54, 2.65, 0.153], [2.691, 7.004, 4.119], [7.958, 10.641, 10.853], [10.672, 2.052, 7.355], [9.473, 7.709, 3.836], [1.631, 5.875, 0.869]]}}, "run_times": ["melt and quench on the learned potential PET-MAD-S 1.6 (with VASP's single points, to correct its pressure), 6 runs (99 to 101 atoms): 4,751 to 6,464 s each on 4 vCPUs (AMD EPYC, Intel Xeon).", "r²SCAN+rVV10 relaxation in VASP, 6 runs (99 to 101 atoms): 251 to 2,061 s each on 16 vCPUs (AMD EPYC).", "r²SCAN response to a field in VASP, 4 runs (99 to 101 atoms): 1,071 to 5,526 s each on 16 vCPUs (AMD EPYC).", "r²SCAN+rVV10 force constants in VASP, 4 runs (99 to 101 atoms): 692 to 1,296 s each on 16 vCPUs (AMD EPYC, Intel Xeon).", "r²SCAN+rVV10 elastic constants in VASP, 6 runs (99 to 101 atoms): 993 to 2,431 s each on 16 vCPUs (AMD EPYC, Intel Xeon).", "HSE06 levels in VASP, 4 runs (99 to 101 atoms): 151 to 395 s each on 16 vCPUs (AMD EPYC, Intel Xeon).", "r²SCAN optical spectrum in VASP, 4 runs (99 to 101 atoms): 723 to 1,017 s each on 16 vCPUs (AMD EPYC, Intel Xeon)."]}